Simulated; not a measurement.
{"material": "amorphous InGaZnO₄", "defect": "F in place of O", "method": "These results are calculated by density functional theory, in the hybrid HSE06 unless a key names another functional. The film is modelled by 6 periodic cells, with no surface, which were chosen from 8 for a low energy and a wide gap. First the learned potential PET-MAD-S 1.6 quenched them from the melt at about 60 K/ps, with springs to keep hot anions from pairing. r²SCAN then aged each by keeping whichever of over 100 local disturbances lowered it, and r²SCAN+rVV10 relaxed it to zero stress. Plain r²SCAN then relaxed its atoms once more. Each site is a random O atom of a cell. The film only relaxes about the defect, and isn't melted or annealed with it, so an impurity that was there during growth may be bonded otherwise. Our plane-wave PAW DFT code relaxed each charge at fixed volume and spin, first in r²SCAN (500 eV) from distorted starts and from the neighbouring charges' structures, and then in HSE06 (450 eV) from the best of those, at the k-point (¼, ¼, ¼), with Γ too for the band edges. Spin–orbit coupling and zero-point motion are left out. Charged cells have Kumagai and Oba's correction, and vertical levels that of Gake et al., both in our own code, with the film's dielectric constants from perturbation theory in r²SCAN, at Γ in one to three of its cells.", "known_error": "In our tests, mostly on vacancies, H and main-group guests in oxides and nitrides, a site's thermodynamic level in HSE06 moved by 0.05 eV in VASP at the same structures (root mean square), by 0.2 in a cell four times as large, and by 0.2 with 60% more starts, which moved a mean of six sites by 0.1. Most hardly moved, and a few by 1 eV or more. Those starts moved HSE06's vertical levels by 0.4 eV, and formation energies in both HSE06 and r²SCAN by 0.2, apart from two sites in Si₃N₄. Where we compared them, HSE06's gaps of such cells lay from about 1.5 eV under measured ones (SiO₂ and AlN) to about 1 over (Nb₂O₅), so whether a level near an edge is in a real film's gap isn't settled.", "check_against_measurements": "In HSE06, eleven vertical levels in amorphous oxides were 0.9 eV from measured absorption, photoemission and detrapping energies (root mean square), which misses our bar of 0.6, though an absorption also has the attraction that these leave out. The error in a change was 1.2 eV, against 2.1 for predicting none. HSE06's thermodynamic levels in two silicate glasses failed against redox potentials in melts: under 80% of pairs were in order, and changes were worse than predicting none. A melt compensates each charge and these cells don't, and the errors follow the defect's charge, by about 1 eV for each unit.", "definitions": "A level is the Fermi level at which two relaxed charges are equal in energy, whatever barrier lies between them. A vertical level keeps the atoms of its first charge, and has no attraction between electron and hole. Each method's edges are its own highest filled and lowest empty levels of the same cell with nothing added. They can be tail states, and they and the film's own traps can lie on the miscoordinated atoms that a fast quench leaves. U is the level at which a charge gains an electron less that at which it loses one. It is given only at sites where every carrier is on or beside the defect, so its mean needn't be the difference of the mean levels. A carrier counts as spread if under about half of it lies in a sphere of 15 atoms' volume. So small a cell can't hold a shallow, hydrogen-like state. A state with no unpaired electron is spin-restricted. Each method has its own state of each charge, which is the lowest that it found, except that one with a spread carrier has to be 0.7 eV lower to count, and one with a carrier trapped elsewhere 0.5 eV. Charges that weren't tried can be lower, as the film itself can trap further carriers. A bond is any contact within 0.45 Å of the covalent radii's sum that no third atom bridges at over 80°. Formation energies have the Fermi level at the method's own valence edge, and exchange atoms with F₂ molecules and O₂ molecules. They leave out what the glass itself gained, where undoing the defect shows a gain. An atom's spin or share is that in its Voronoi cell.", "charges_tried": ["+1", "0", "−1"], "site": "5 of 6", "place_angstrom": [7.72, 5.6, 4.8], "bonds_of_the_O_that_was_there_in_r2scan": "Ga at 1.81, In at 2.13, In at 2.27 Å", "the_host_cells_atoms_by_number_of_bonds_in_r2scan": {"Ga": {"4": 8, "5": 6, "6": 1}, "In": {"5": 9, "6": 6}, "O": {"3": 26, "4": 33, "5": 1}, "Zn": {"4": 9, "5": 6}}, "structure_before_relaxing_made_from_the_r2scan_host": {"lattice_angstrom": [[10.6, -0.059, 0.395], [-0.066, 11.175, 0.141], [0.393, 0.138, 10.858]], "positions_angstrom": {"Ga1": [1.38, 1.58, 4.5], "Ga2": [7.53, 7.0, 7.79], "Ga3": [9.62, 3.79, 11.62], "Ga4": [6.83, 8.03, 1.94], "Ga5": [9.24, 5.79, 5.77], "Ga6": [1.79, 3.6, 10.09], "Ga7": [7.7, 9.01, 9.91], "Ga8": [8.9, 9.95, 2.84], "Ga9": [10.63, 9.94, 10.48], "Ga10": [6.16, 10.02, 4.34], "Ga11": [10.18, 0.3, 7.82], "Ga12": [4.55, 5.73, 8.02], "Ga13": [0.6, 0.94, 1.08], "Ga14": [3.79, 7.86, 2.95], "Ga15": [2.96, 10.73, 3.1], "In16": [4.74, 8.88, 8.29], "In17": [4.04, 1.18, 6.01], "In18": [5.61, 6.95, 5.17], "In19": [6.97, 5.19, 2.85], "In20": [2.23, 6.42, 6.03], "In21": [8.05, 1.34, 9.71], "In22": [6.56, 4.03, 5.97], "In23": [4.73, 2.64, 8.94], "In24": [10.04, 5.07, 8.82], "In25": [2.7, 0.05, 8.93], "In26": [8.59, 1.82, 3.44], "In27": [10.65, 8.45, 7.77], "In28": [0.81, 7.82, 3.64], "In29": [9.82, 7.12, 0.9], "In30": [0.23, 4.5, 3.02], "O31": [0.6, 2.84, 11.37], "O32": [8.21, 6.08, 9.19], "O33": [2.21, 4.14, 2.46], "O34": [0.51, 6.43, 2.05], "O35": [2.48, 11.25, 4.87], "O36": [0.88, 3.6, 8.49], "O37": [1.32, 8.24, 10.39], "O38": [10.33, 5.34, 10.89], "O39": [8.12, 6.76, 2.06], "O40": [5.58, 7.15, 3.04], "O41": [2.74, 2.77, 5.14], "O42": [0.54, 1.57, 6.31], "O43": [2.83, 6.67, 3.99], "O44": [5.39, 4.55, 9.18], "O45": [3.86, 10.44, 7.25], "O46": [8.47, 1.33, 7.61], "O47": [1.84, 1.09, 2.49], "O48": [6.68, 8.7, 5.5], "O49": [3.15, 2.37, 10.46], "O50": [8.86, 3.96, 2.55], "O51": [7.97, 11.05, 4.67], "O52": [1.2, -0.35, -0.07], "O53": [6.78, 8.56, 8.34], "O54": [3.13, 1.77, 7.86], "O55": [9.65, 8.81, 4.06], "O56": [5.58, 0.54, 4.77], "O57": [8.51, 3.34, 10.25], "O58": [6.19, 5.92, 7.02], "O59": [2.16, 9.14, 2.52], "O60": [5.65, 2.38, 6.96], "O61": [4.06, 10.01, 10.06], "O62": [4.07, 7.58, 6.56], "O63": [4.29, 9.35, 4.07], "O64": [10.51, 2.56, 4.36], "O65": [3.48, 7.29, 1.2], "O66": [7.12, 10.67, 10.28], "O67": [7.86, 2.65, 5.19], "O68": [10.95, 5.73, 5.14], "O69": [5.98, 4.92, 0.96], "O70": [9.68, 0.44, 2.34], "O71": [9.35, 9.18, 1.2], "O72": [4.34, 11.2, 1.99], "O73": [1.4, 8.38, 5.66], "O74": [4.21, 7.08, 9.25], "O75": [0.95, 6.62, 7.83], "O76": [9.0, 7.33, 6.73], "O77": [7.11, 1.85, 1.99], "O78": [5.32, 4.84, 4.45], "O79": [6.61, 8.07, 11.09], "O80": [1.01, 10.21, 8.31], "O81": [9.51, 10.02, 7.08], "O82": [9.87, 11.61, 9.85], "O83": [7.02, 9.69, 2.68], "O84": [9.47, 8.56, 9.65], "O85": [2.6, 5.19, 10.42], "O86": [4.55, 2.83, 2.53], "O87": [6.02, 1.85, 10.33], "O88": [9.13, 4.42, 7.02], "O89": [3.25, 4.88, 7.04], "Zn90": [2.38, 8.95, 0.52], "Zn91": [7.26, 0.97, 6.08], "Zn92": [7.14, 4.77, 10.0], "Zn93": [3.66, 4.05, 3.83], "Zn94": [3.07, 9.4, 5.75], "Zn95": [8.57, 9.28, 5.63], "Zn96": [1.99, 3.18, 6.99], "Zn97": [5.28, 6.62, 10.97], "Zn98": [5.12, -0.26, 0.12], "Zn99": [5.55, 1.21, 2.92], "Zn100": [2.28, 5.76, 1.36], "Zn101": [5.82, 2.95, 1.01], "Zn102": [2.97, 2.49, 1.53], "Zn103": [9.54, 2.65, 6.36], "Zn104": [2.14, 6.77, 9.43], "F105": [7.72, 5.6, 4.8]}}, "gap_in_hse06_ev": 2.5, "gap_in_r2scan_ev": 1.34, "levels": [{"charges": "+1/0", "above_valence_edge_in_hse06_ev": null, "below_conduction_edge_in_hse06_ev": null, "notes_on_hse06": ["Here there is no value, as a carrier is spread over the cell at charge 0."]}, {"charges": "0/−1", "above_valence_edge_in_hse06_ev": null, "below_conduction_edge_in_hse06_ev": null, "notes_on_hse06": ["Here there is no value, as a carrier is spread over the cell at charge 0 and −1."]}], "states_in_hse06": [{"charge": "+1", "unpaired_electrons": 0, "lowest_of_the_charges_tried_at_fermi_levels": "throughout the gap", "formation_energy_in_hse06_ev": -3.42, "formation_energy_in_r2scan_ev": -2.5, "correction_included_in_hse06_ev": 0.13, "bonds_of_the_added_F": "Ga at 1.83, In at 2.31 Å", "unpaired_electrons_tried_in_either_method": [0], "starts": {"HSE06": 1, "r²SCAN": 6}, "largest_force_ev_per_angstrom": 0.012, "relaxed_positions_of_atoms_that_moved_over_0.15_angstrom": {"Ga5": [9.48, 5.8, 5.92], "In18": [5.41, 6.98, 5.11], "In22": [6.48, 3.95, 6.08], "In28": [0.69, 7.93, 3.63], "O43": [3.33, 6.44, 4.19], "O44": [5.5, 4.5, 8.92], "O58": [6.26, 5.93, 6.84], "O62": [4.06, 7.52, 6.72], "O78": [5.63, 4.81, 4.38], "Zn93": [3.72, 4.19, 3.83], "F105": [8.16, 5.6, 4.66]}}, {"charge": "0", "unpaired_electrons": 1, "carriers": "some spread over the cell", "bonds_of_the_added_F": "Ga at 1.83, In at 2.31 Å", "atoms_with_most_spin": [{"atom": "In22", "spin": 0.04, "from_the_added_atom_angstrom": 2.8, "bonds": "O at 2.04, O at 2.09, O at 2.09, O at 2.16 Å"}], "unpaired_electrons_tried_in_either_method": [1], "starts": {"HSE06": 3, "r²SCAN": 10}, "largest_force_ev_per_angstrom": 0.018, "relaxed_positions_of_atoms_that_moved_over_0.15_angstrom": {"Ga5": [9.47, 5.79, 5.92], "In18": [5.4, 6.98, 5.11], "In22": [6.46, 3.94, 6.09], "In28": [0.69, 7.92, 3.63], "O43": [3.32, 6.45, 4.18], "O44": [5.5, 4.47, 8.92], "O58": [6.25, 5.95, 6.85], "O60": [5.66, 2.22, 6.97], "O78": [5.61, 4.81, 4.39], "F105": [8.15, 5.62, 4.66]}}, {"charge": "−1", "unpaired_electrons": 0, "carriers": "some spread over the cell", "bonds_of_the_added_F": "Ga at 1.83, In at 2.31 Å", "other_minima": [{"uncorrected_energy_over_this_in_hse06_ev": 0.8, "unpaired_electrons": 2}], "unpaired_electrons_tried_in_either_method": [0, 2], "starts": {"HSE06": 2, "r²SCAN": 18}, "largest_force_ev_per_angstrom": 0.008, "relaxed_positions_of_atoms_that_moved_over_0.15_angstrom": {"Ga5": [9.46, 5.79, 5.91], "In18": [5.4, 6.97, 5.11], "In22": [6.44, 3.93, 6.1], "In28": [0.69, 7.92, 3.63], "O43": [3.3, 6.45, 4.17], "O44": [5.51, 4.45, 8.89], "O58": [6.24, 5.96, 6.86], "O60": [5.66, 2.17, 6.98], "O78": [5.6, 4.81, 4.39], "F105": [8.14, 5.65, 4.65]}}]}